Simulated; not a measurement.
{"formula": "La4GeAs2", "space_group": "I-42d", "property": "plasma frequency and Fermi velocity", "method": {"name": "r²SCAN+rVV10", "program": "The DFT code and BoltzTraP2 26.3.1", "known_error": "In our tests on 28 metals, its plasma frequencies missed the measured ones by 13% in the median and were mostly too high, most of all in the magnets Fe and FeSn, at 1.7 and 2.6 times the measured."}, "notes": ["BoltzTraP2 interpolated the bands from 138 irreducible k-points. The sums over the Fermi surface are at 300 K, without spin–orbit coupling. The plasma frequency is Drude's, unscreened. All electrons are taken to have one mean free path λ, which isn't calculated. Correlations that make electrons heavier are left out."], "structure": {"cell": {"a": 9.233, "c": 9.234}, "sites": [["La", "16e", 0.0659, 0.1813, 0.307], ["Ge", "4a", 0, 0, 0], ["As", "8d", 0.3742, 0.25, 0.125]], "relaxed_in": "r²SCAN+rVV10", "starting_structure": "a calculated one from the Alexandria database"}, "values": {"plasma_frequency_eV": 2.02, "rms_fermi_velocity_1e5_m_per_s": 2.05, "resistivity_times_mean_free_path_1e-16_ohm_m2": 26.9, "lowest_plasma_frequency_eV": 1.97, "highest_plasma_frequency_eV": 2.12, "resistivity_times_mean_free_path_along_best_axis_1e-16_ohm_m2": 26.1, "resistivity_times_mean_free_path_along_worst_axis_1e-16_ohm_m2": 27.4}, "ground_state": {"method": "r²SCAN+rVV10", "program": "dft", "energy_above_hull_meV_per_atom": 14, "magnetic_order": "none"}, "notes_on_the_results": {"notes": ["The plasma frequency is 1.97 eV in the ab plane and 2.12 along c, with a root mean square of 2.02. On their own k-mesh, these sums have 1.04 states per eV and atom at the Fermi level.", "The resistivity times λ is 27.4 × 10⁻¹⁶ Ω m² in the ab plane and 26.1 along c, with a harmonic mean of 26.9."]}, "run_times": {"this_property": ["r²SCAN+rVV10 single point with band energies, 5 runs (14 atoms, 5×5×5 k-mesh): from 19 s (bands at 27 k-points) to 79 s (bands at 320 k-points) on 16 vCPUs (AMD EPYC), summing to 3.9 min.", "BoltzTraP2, band interpolation and Boltzmann transport, 3 runs (14 atoms, 6 bands): from 2 s (138 irreducible k-points) to 4 s (27 irreducible k-points) on 4 vCPUs (AMD EPYC), summing to 9 s.", "Together these used 63 vCPU-minutes."]}}